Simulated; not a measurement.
{"material": "amorphous Al₅₇Zn₁₉Na₁₄Si₁₀ oxide", "nominal_atomic_percent": {"Al": 24.62, "Na": 6.05, "O": 56.8, "Si": 4.32, "Zn": 8.21}, "how_its_cells_were_made": "The learned potential PET-MAD-S 1.6 cooled 6 melts of about 98 atoms (starting temperature 3400 to 3800 K) at 74 to 83 K/ps, with its pressure corrected to DFT's, to 45% of their starting temperature, and then to 300 K in a few ps. VASP, in r²SCAN+rVV10 without spin, then relaxed each glass's atoms and volume at 0 K. Springs kept the hot anions from pairing. So fast a quench leaves more disorder than a real glass has, and the composition may really crystallise or unmix.", "cells": 6, "density": {"method": "The volume that VASP's r²SCAN+rVV10 gave after the learned potential's quench.", "known_error": "It was 4% from the measured density (root mean square) in 45 oxide glasses and dense films.", "g_per_cm3": 3.31}, "thermal_conductivity": {"method": "Calculated by the harmonic theory of Allen and Feldman, in r²SCAN+rVV10 without spin, by our plane-wave PAW DFT code. That relaxed each cell's atoms again at its volume, to 0.003 eV/Å, and found its force constants by perturbation theory, at 500 eV and Γ. They were interpolated to 4×4×4 wavevectors, with the long-ranged forces of the Born charges. A mode's diffusivity sums its couplings to the others by the heat flux, and we gave that sum's delta function a Gaussian's standard deviation of 1.3 to 1.4 meV, which is four spacings of the lower half of the modes. The modes have Bose–Einstein statistics, and the structure is frozen at every temperature. Anharmonicity, the long free paths of sound waves, any electrons' heat and a film's interfaces are left out.", "known_error": "It usually reads low, and it failed its check on films. For about 55 bulk oxide glasses at room temperature, it gave a median 0.8 of the measured value, and 0.65 to 1.1 for eight in ten. About a quarter of those were measured as diffusivities, which we multiplied by our own heat capacities. For 19 oxide and nitride films the median was 0.8 too, but that range was 0.5 to 1.6, and it predicted the changes between one laboratory's films no better than assuming none. In–Zn and In–Ga–Zn oxides read 0.45 to 0.75, and no oxide of Hf or Zr could be checked. Other temperatures are nearly unchecked, and the cold values can be much lower still, as Si₃N₄'s was at 100 K.", "numerical_tests": "In tests on three to fourteen oxide cells each, other k-points, a higher cutoff or HSE06 moved the value at 300 K by under 2%. Twice the atoms moved Al₂O₃'s by 2%, and SiO₂'s by −1 ± 8%. VASP's force constants, with our own sum, agreed within 3% in two cells.", "at_300_k_w_per_m_k": 1.01, "its_standard_error_over_the_cells": 0.01, "by_cell_at_300_k_w_per_m_k": {"1": 1.03, "2": 1.03, "3": 0.956, "4": 0.979, "5": 1.04, "6": 1.03}, "thermal_diffusivity_at_300_k_mm2_per_s": 0.426, "by_temperature_w_per_m_k": {"100 K": 0.472, "150 K": 0.68, "200 K": 0.828, "250 K": 0.933, "300 K": 1.01, "400 K": 1.11, "500 K": 1.17, "600 K": 1.2}}, "minimum_thermal_conductivity": {"method": "Cahill and Pohl's formula, for comparison, with the speeds of sound from Voigt's averages of VASP's r²SCAN+rVV10 elastic constants. For those a learned potential proposed how the ions follow a strain.", "known_error": "For about 75 oxides and nitrides, the value at 300 K was a median 1.0 times the measured one, and 0.7 to 1.6 for eight in ten. Such cells' Young's moduli average about a fifth under the measured ones, so the speeds are probably a tenth low.", "longitudinal_and_transverse_speeds_km_per_s": [6.44, 3.55], "at_300_k_w_per_m_k": 1.2, "at_high_temperature_w_per_m_k": 1.4}, "thermodynamics": {"method": "Our harmonic sums over the same r²SCAN+rVV10 modes of our DFT code, at constant volume.", "known_error": "They weren't checked against measurements. They leave out anharmonicity, expansion, the glass transition and the configurational entropy.", "heat_capacity_j_per_g_k": {"100 K": 0.27, "150 K": 0.419, "200 K": 0.541, "250 K": 0.64, "300 K": 0.717, "400 K": 0.825, "500 K": 0.891, "600 K": 0.934}, "vibrational_entropy_at_300_k_j_per_k_and_mole_of_atoms": 16.6, "zero_point_energy_mev_per_atom": 83.3}, "vibrations": {"method": "Our sums over the same harmonic r²SCAN+rVV10 modes and Allen–Feldman diffusivities of our DFT code, with the cells pooled. A participation ratio is 1 where all atoms share a mode's energy equally.", "known_error": "They weren't checked against measurements. In four cells of various glasses, VASP's wavenumbers agreed within about 5 cm⁻¹ (root mean square). So small a cell describes the lowest band poorly, and overstates a localised mode's participation ratio.", "columns": ["per cent of the modes", "their mean diffusivity in mm²/s", "per cent of the conductivity at 300 K", "their mean participation ratio at Γ", "per cent of the infrared intensity at Γ, by the Born charges of every cell"], "by_wavenumber_per_cm": {"0 to 100": [6.2, 0.666, 14.2, 0.19, 0.9], "100 to 200": [16.0, 0.511, 27.0, 0.34, 3.1], "200 to 300": [14.8, 0.491, 22.3, 0.44, 4.8], "300 to 400": [13.4, 0.435, 16.0, 0.45, 7.9], "400 to 500": [10.8, 0.329, 8.5, 0.41, 9.7], "500 to 600": [8.5, 0.262, 4.5, 0.33, 10.7], "600 to 700": [8.7, 0.239, 3.4, 0.28, 15.6], "700 to 800": [7.8, 0.211, 2.2, 0.23, 17.4], "800 to 900": [6.3, 0.183, 1.2, 0.15, 13.8], "900 to 1000": [4.6, 0.173, 0.6, 0.1, 9.2], "1000 to 1100": [2.2, 0.124, 0.2, 0.05, 5.6], "1100 to 1200": [0.4, 0.069, 0.0, 0.02, 1.3]}}, "dielectric_response": {"method": "Perturbation theory in r²SCAN+rVV10 by our DFT code, on a shifted 2×2×2 mesh, with the ions' part from the harmonic modes at Γ. One soft mode can dominate that part in a cell, so these are medians over every cell.", "known_error": "These weren't themselves checked against measurements. In 356 oxide cells both constants were a median 2% above those of a method in VASP, whose static constant erred by about 25% against measured oxides. That one was 1.6 to 1.8 times too high for five of nine films with much La or Zr, and only 0.4 to 0.6 of the four highest measured constants, those of Nb₂O₅, SrTa₂O₆, LaLuO₃ and a bismuth borate.", "electronic_dielectric_constant": 2.77, "static_dielectric_constant": 8.3, "mean_born_charges_e": {"Al": 2.64, "Na": 1.1, "O": -1.79, "Si": 3.1, "Zn": 2.03}}, "run_times": ["r²SCAN+rVV10 relaxation, perturbation theory with a field and Allen–Feldman sums in our DFT code, 6 runs (97 to 100 atoms): 251 to 468 s each on 16 vCPUs (AMD EPYC)."]}